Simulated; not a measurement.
{"formula": "KAgHfTe2Se", "space_group": "P2_1/m", "property": "point defect", "of": {"defect": "Nb on Hf's site"}, "method": {"name": "r²SCAN+rVV10 supercell at one k-point, searched from several starting structures in PBEsol, corrected for its size, and set against HSE06's band edges", "program": "VASP 6.6.1, with our DFT code for the band edges and the permittivity, and pydefect 0.10.1 for the correction"}, "notes": ["Where Nb has a partly filled d or f shell, its levels are less sure, since r²SCAN misplaces such a shell.", "The remaining notes are on the crystal's structure and ground state.", "r²SCAN+rVV10 puts Cu's and Ag's filled d levels too high, so such a compound's gap is typically 0.6 to 1.1 eV too narrow, and can close."], "caution": "Some of these results are doubtful; see the notes after them.", "structure": {"cell": {"a": 8.557, "b": 4.096, "c": 10.297, "beta": 109.94}, "sites": [["K", "2e", 0.2404, 0.25, 0.2254], ["Ag", "2e", 0.4261, 0.25, 0.8989], ["Hf", "2e", 0.8219, 0.25, 0.3454], ["Te", "2e", 0.4067, 0.25, 0.6268], ["Te", "2e", 0.7803, 0.25, 0.0597], ["Se", "2e", 0.9594, 0.25, 0.627]], "relaxed_in": "r²SCAN+rVV10", "starting_structure": "a calculated one from the Open Quantum Materials Database"}, "values": {"host_band_gap_eV": 0.62, "stable_charges": [0, -1], "transition_levels": [{"charges": "0/-1", "above_valence_band_eV": 0.54, "below_conduction_band_eV": 0.08}], "formation_energy_with_fermi_level_at_valence_band_top_eV": {"+1": 0.69, "0": 0.49, "-1": 1.03, "-2": 2.02}, "formation_energy_with_fermi_level_in_mid_gap_eV": 0.49, "growth_for_these_energies": {"favours_the_defect": "most", "chemical_potentials_from_elements_at_0_K_eV": {"Nb": -1.36, "Hf": -2.95}, "in_equilibrium_with": ["solid KAgTe (structure by analogy)", "solid NbTe₂ from the Materials Project", "solid KAg₃Te₂ from the Materials Project", "solid KNb₂Se₄ (structure by analogy)", "solid NbTe₄ from the Materials Project"]}, "unpaired_electrons": {"0": 1, "-1": 2}}, "ground_state": {"method": "r²SCAN+rVV10", "program": "our DFT code", "energy_above_hull_meV_per_atom": 0, "magnetic_order": "none"}, "notes_on_the_results": {"notes": ["Charges from +1 to −3 were calculated, in a supercell of 48 atoms whose images lie 10.9 Å apart. There, at one mean-value k-point, away from Γ, VASP relaxed 20 defect structures with PBEsol, and then, with r²SCAN+rVV10, the best at each charge that the defect held. A relaxation stops, often at its first step in the second functional, once it is predicted to gain under 4 meV more in the first or 8 meV in the second, and that gain is counted. One that runs out of steps may have up to 50 meV left. The size correction (after Kumagai and Oba) uses a static permittivity of 9 to 25 by axis, from our DFT code's perturbation theory with r²SCAN. That functional gives this crystal a direct gap of only 0.35 eV, so the permittivity is a rough one, from a coarse k-mesh that avoids the points of high symmetry.", "Aligned by the mean electrostatic potential, HSE06's valence-band top lies 0.20 eV below r²SCAN+rVV10's, and its conduction-band bottom 0.16 eV above r²SCAN+rVV10's, whose gap is 0.27 eV with the supercell's settings. These values leave out spin–orbit coupling, which narrows the ground state's gap by 0.04 eV. Unless it is said below, a deep level stays put while those edges move, so its depth changes by that edge's shift.", "No positive state was found to be stable in the gap (though the crossing (+1/0) lies only 0.20 eV inside the valence band).", "At a charge of 0, with one unpaired electron and 83% of the atoms' spin on one Nb, it has 3 Te at 2.75 to 2.88 Å, 3 Se at 2.76 to 2.78 Å and 2 Ag at 3.28 Å, where Hf had 3 Se at 2.73 Å, 3 Te at 2.84 to 2.91 Å and 2 Ag at 3.37 Å. At a charge of −1, with two unpaired electrons and 89% of the atoms' spin on one Nb, it has 3 Se at 2.74 to 2.81 Å, 3 Te at 2.88 to 2.95 Å and 1 Ag at 3.31 Å, where Hf had 3 Se at 2.73 Å, 3 Te at 2.84 to 2.91 Å and 1 Ag at 3.37 Å.", "With the Fermi level at the valence-band top, the formation energy is 3.50 eV at a charge of −3. By these runs that charge is never stable, and in a larger cell the defect may not keep it.", "At a charge of −2, where it isn't stable, the last carriers may be the band's own, which only so small a cell holds near the defect. The level (0/−1) lies inside r²SCAN's own conduction band, and would leave the gap if it moved with that edge to HSE06's. The level (0/−1) lies so near the conduction-band bottom that the charge −1 may not be stable. Each charge's spin was chosen at a k-point that splits degenerate levels, and in PBEsol unless another came close there, so a higher one may be the true one. Only the nearest neighbours are listed, so longer bonds may be left out."], "on_the_method": {"known_error": "Twenty donors' levels were 0.15 eV from measured ones on average, but the seven deeper than 0.1 eV were 0.4 off and the worst 1.4; formation energies were 0.5 eV off for Schottky and Frenkel pairs, nearly all in halides, and a like calculation of neutral oxygen vacancies was 0.8 eV off."}}, "run_times": {"this_property": ["Our DFT code, r²SCAN single point, 2 runs (12 atoms): 18 s (32 k-points) and 43 s (120 k-points) on 4 vCPUs (Intel Xeon).", "Our DFT code, r²SCAN single point with band energies, 2 runs (12 atoms, 72 k-points): 15 s (bands at 120 k-points) and 21 s (bands at 37 k-points) on 16 vCPUs.", "Our DFT code, r²SCAN single point with band energies (12 atoms, 70 k-points, bands at 4 k-points): 27 s on 4 vCPUs (Intel Xeon).", "Our DFT code, HSE06 single point with band energies, 2 runs (12 atoms, 48 k-points): 6.0 min (bands at 3 k-points) and 6.5 min (bands at 5 k-points) on 16 vCPUs (Intel Xeon).", "Our DFT code, HSE06 single point (12 atoms, 48 k-points): 2.9 min on 16 vCPUs (Intel Xeon).", "Our DFT code, r²SCAN DFPT permittivity and Born charges with their ground state (12 atoms, 30 k-points): 5.8 min on 16 vCPUs (Intel Xeon).", "Our DFT code, r²SCAN DFPT Γ-point phonons with their ground state (12 atoms, 30 k-points): 23 min on 16 vCPUs (Intel Xeon).", "pydefect, finite-size charge corrections, 23 runs: 2 to 4 s each on 4 vCPUs, summing to 61 s.", "Its runs, timed or not, include those on the perfect crystal, and any on an element, but not those behind its hull of competing phases."]}}